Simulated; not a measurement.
{"formula": "Cs3IO5", "space_group": "Cmcm", "property": "elastic stiffness", "method": {"name": "r²SCAN, from the stresses under strains of about 1% with the atoms relaxed, at 0 K", "program": "dft", "known_error": "In our tests of r²SCAN on semiconductors and insulators without moments, the bulk modulus was typically 6% from the measured one (167 crystals), and the shear modulus 4%, mostly too high (57)."}, "notes": ["The constants are the independent ones, in Voigt's notation, with x along a and y in the plane of a and b.", "The first three moduli are a polycrystal's, as Hill's means of Reuss's and Voigt's bounds, and they give the sound speeds and the Debye temperature. The hydrostatic bulk modulus is a single crystal's, in the limit of zero pressure. The minimum conductivity is Cahill's estimate of what vibrations alone would carry in the same solid fully disordered, at high temperature, and isn't the crystal's.", "An elastically stable crystal can still have unstable vibrations.", "The values leave out spin–orbit coupling.", "The remaining notes are on the crystal's structure and ground state.", "The gap in r²SCAN is typically 20 to 30% too narrow, by our tests."], "values": {"bulk_modulus_GPa": 29.3, "shear_modulus_GPa": 13.8, "young_modulus_GPa": 35.8, "poisson_ratio": 0.3, "elastically_stable": true, "elastic_constants_GPa": {"C11": 54.8, "C12": 16.5, "C13": 26.9, "C22": 32.9, "C23": 23.7, "C33": 55.8, "C44": 11.7, "C55": 18.8, "C66": 15.7}, "density_g_per_cm3": 5.05, "hydrostatic_bulk_modulus_GPa": 27.7, "bulk_modulus_bounds_GPa": [27.7, 30.9], "shear_modulus_bounds_GPa": [13.3, 14.3], "universal_anisotropy_index": 0.51, "bulk_over_shear_modulus": 2.12, "young_moduli_along_x_y_z_GPa": [40.7, 22.2, 33.9], "linear_compressibilities_along_x_y_z_per_TPa": [9.58, 23.1, 3.51], "longitudinal_sound_speed_km_per_s": 3.07, "transverse_sound_speed_km_per_s": 1.65, "mean_sound_speed_km_per_s": 1.85, "debye_temperature_K": 196, "minimum_lattice_thermal_conductivity_W_per_m_K": 0.45}, "structure": {"cell": {"a": 9.696, "b": 8.817, "c": 9.321}, "sites": [["Cs", "4c", 0, 0.2008, 0.25], ["Cs", "8e", 0.2711, 0, 0], ["I", "4c", 0, 0.7415, 0.25], ["O", "4c", 0, 0.5339, 0.25], ["O", "8f", 0, 0.1685, 0.5722], ["O", "8g", 0.1921, 0.7481, 0.25]], "relaxed_in": "r²SCAN", "starting_structure": "a calculated one from the Materials Cloud three-dimensional crystals database, as copied in the data set Massive Atomic Diversity"}, "ground_state": {"method": "r²SCAN", "program": "dft", "energy_above_hull_meV_per_atom": 0, "magnetic_order": "none"}, "run_times": {"this_property": ["r²SCAN relaxation in a fixed cell for the elastic constants, 3 runs (18 atoms, 60 k-points): from 10 s (4 steps) to 21 s (5 steps) on 16 vCPUs (AMD EPYC), summing to 51 s.", "r²SCAN relaxation in a fixed cell for the elastic constants, 4 runs (18 atoms, 60 k-points): from 33 s (5 steps) to 66 s (6 steps) on 4 vCPUs, summing to 3.0 min.", "Together these used 26 vCPU-minutes."]}}